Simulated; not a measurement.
{"formula": "Ca6Ag5Zn", "space_group": "Cmmm", "property": "electric field gradients and quadrupole couplings", "method": {"name": "r²SCAN", "program": "dft", "known_error": "In our tests on 74 crystals, 83 quadrupole couplings of various elements lay typically 10% from the measured ones, and within 25% four times in five, though small ones can be far off."}, "caution": "Some of these results are doubtful; see the notes after them.", "structure": {"cell": {"a": 5.202, "b": 15.62, "c": 7.368}, "sites": [["Ca", "4k", 0, 0, 0.2518], ["Ca", "8n", 0, 0.334, 0.2521], ["Ag", "2b", 0.5, 0, 0], ["Ag", "4i", 0, 0.1676, 0], ["Ag", "4j", 0, 0.1658, 0.5], ["Zn", "2c", 0.5, 0, 0.5]], "relaxed_in": "r²SCAN", "starting_structure": "a calculated one from the Alexandria database"}, "values": {"sites": null}, "ground_state": {"method": "r²SCAN", "program": "dft", "energy_above_hull_meV_per_atom": 36, "magnetic_order": "none"}, "notes_on_the_results": {"notes": ["The gradients are for atoms at rest. Vzz is the tensor's principal value of largest size, in 10²¹ V/m², and η its asymmetry. C_Q is the size of eQVzz/h, for ⁶⁷Zn, which has spin 5/2 and Q = +122 mb (Stone, IAEA, INDC(NDS)-0833, 2021). A site's number counts its element's sites in the structure's order. None is given as a value, since a gradient at Zn didn't settle.", "The gradient at Zn didn't settle, since its Vzz of about −0.25 changes by 0.08 on a coarser mesh of k-points.", "Vzz at other sites: Ca1 −0.12, Ca2 −0.07, Ag1 −2.45, Ag2 +0.30 (with η = 0.89, so of unsure sign), Ag3 +1.33. Vzz at Ca and Ag2 is unsure, since it changes much with the k-points.", "At another element's site that isn't called unsure, a coarser mesh of k-points may change the gradient by up to a quarter, or by 0.04 × 10²¹ V/m² where it is small."]}, "run_times": {"this_property": ["r²SCAN single point with electric field gradients, 2 runs (12 atoms): 9 s (320 k-points) and 16 s (576 k-points) on 16 vCPUs (AMD EPYC)."]}}